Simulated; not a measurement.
{"property": "energy of a planar fault in a random alloy", "host": "Ge", "host_structure": "diamond-cubic", "alloy": "Ge(1−x)Sn(x) at x = 0.083", "fault": "intrinsic stacking fault on (1 1 1)", "series": ["The intrinsic stacking fault on (1 1 1) in diamond-cubic Ge(1−x)Sn(x)", "The intrinsic stacking fault on (1 1 1) in diamond-cubic Ge with a guest on a twelfth of the sites of Ge"], "definition": "The energy is the excess over the same cell before it slips, for each unit of area. It's the mean over six planes, each slipped in turn in its three directions, with no atoms changing places, and so with no segregation. The alloy is taken as random, in the host's structure, and needn't be stable so.", "method": "r²SCAN, with plane waves and PAW, in a leaning periodic cell of 144 atoms with no vacuum, and one fault in its 20 Å. The cell is a special quasirandom one of our own making, with as many guests in each plane, annealed so that their pairs, and the changes in those on slipping, are near a random alloy's. Its volume and atoms were relaxed. After each slip the atoms and the cell's height relaxed again. The plane waves faded out smoothly about a cutoff of 360 eV, with Gaussian smearing of 0.02 eV, and energies are taken to zero width. It was relaxed on 2×2×1 k-points, and its energy is on 3×3×1. The DFT code's search for lower electronic states ran on each final structure, and included magnetic ones. HSE06 and PBEsol repeated every slip as single points on r²SCAN's structures, at 300 and 300 eV. The structures were scaled by 1.000 for PBEsol, which brings the pure host to that functional's own volume. HSE06 took the coarser mesh, and its energies add r²SCAN's change from that to the finer one. There is no spin–orbit coupling, and no vibration or temperature. r²SCAN took 3 such cells, from different seeds, and the energy is their mean. The other methods took the first alone, and add r²SCAN's change from that to the mean. The details below are the first's.", "known_errors": "The changes from the pure host missed their check against six measured alloys, of Cu, Ag, Ni and Ge. All fell, as measured, but five fell too far, and the median error was 91% (19 mJ/m²). In Cu that can take the energy below zero, where the measured ones stay positive. The one semiconductor was GeSi, whose measured change is within its own error. Real alloys needn't be random. Denser k-meshes moved three metallic alloys' energies by about 2 mJ/m² or less, which is up to a third of a small one. Six pure metals in this short cell were within 3 mJ/m² of their own records, which is 16% for Ag. Dilute cells from different seeds can be alike, and then understate the error.", "doubts": ["Some of these results are doubtful; see the notes after them."], "fault_energy_mJ_per_m2": {"r2SCAN": 72.9, "HSE06": 64.2, "PBEsol": 66.8}, "agreement": "The methods agree on the sign. They span 8.7, or 13% of their mean size.", "by_cell_r2SCAN_mJ_per_m2": [70.9, 72.9, 74.9], "by_slip_mJ_per_m2": {"r2SCAN": [67.1, 60.8, 72.3, 69.5, 72.0, 68.4, 71.0, 69.0, 67.0, 75.2, 76.0, 62.9, 64.0, 70.0, 77.2, 80.0, 78.2, 75.7], "HSE06": [58.6, 52.9, 63.6, 60.9, 63.2, 59.9, 62.2, 60.4, 58.5, 66.3, 67.2, 54.4, 55.3, 61.2, 68.2, 71.0, 69.2, 66.5], "PBEsol": [61.3, 56.6, 66.0, 63.4, 65.7, 62.9, 65.1, 62.9, 61.2, 68.7, 69.5, 57.8, 58.8, 64.2, 70.6, 73.1, 71.2, 68.0]}, "standard_deviation_of_single_slips_r2SCAN_mJ_per_m2": 5.4, "at_the_fault_r2SCAN": {"on_the_coarser_mesh_mJ_per_m2": 71.3, "expansion_along_the_normal_ang": 0.034, "bonds_across_a_plane": {"Ge–Ge": {"count": 30.2, "mean_ang": 2.471}, "Ge–Sn": {"count": 5.7, "mean_ang": 2.613}, "Sn–Sn": {"count": 0.2, "mean_ang": 2.757}}}, "before_the_slip_r2SCAN": {"a_ang": 5.753, "a_over_the_host's": 1.0135, "bonds_in_the_cell": {"Ge–Ge": {"count": 242.0, "mean_ang": 2.47}, "Ge–Sn": {"count": 44.0, "mean_ang": 2.605}, "Sn–Sn": {"count": 2.0, "mean_ang": 2.74}}, "mean_bader_charges_e": {"Ge": -0.03, "Sn": 0.31}, "cell_ang": [[12.204, -7.046, 0.0], [0.0, 14.092, 0.0], [0.0, 0.0, 19.929]], "atoms_ang": ["Ge 1.917 1.256 0.445", "Ge 4.050 4.697 0.397", "Ge 6.212 1.301 0.450", "Ge 8.147 4.709 0.434", "Ge 10.193 1.174 0.429", "Ge -0.020 11.746 0.444", "Ge 2.022 8.183 0.299", "Sn 4.049 -2.473 0.446", "Ge 6.126 8.184 0.379", "Ge 8.198 -2.361 0.390", "Ge 10.159 -5.887 0.444", "Ge -0.003 4.711 0.418", "Ge 2.029 1.178 2.912", "Ge 4.062 4.680 2.871", "Ge 6.117 1.317 2.899", "Ge 8.145 4.719 2.892", "Ge 10.131 1.182 2.908", "Ge -0.036 11.774 2.931", "Sn 2.018 8.214 2.915", "Ge 3.964 -2.394 3.022", "Ge 6.126 8.241 2.856", "Ge 8.245 -2.410 2.865", "Ge 10.188 -5.889 2.919", "Ge 0.001 4.660 2.902", "Ge 4.061 2.365 3.733", "Ge 6.100 5.879 3.602", "Ge 8.137 2.400 3.759", "Ge 10.151 5.898 3.730", "Ge -0.114 9.458 3.784", "Ge 1.980 -1.165 3.779", "Ge 4.152 9.409 3.814", "Sn 6.122 -1.154 3.737", "Ge 8.159 -4.734 3.709", "Ge 10.204 -1.159 3.721", "Ge 0.008 2.324 3.732", "Ge 2.028 5.741 3.737", "Ge 4.079 2.301 6.229", "Sn 6.099 5.851 6.209", "Ge 8.140 2.353 6.244", "Ge 10.199 5.911 6.204", "Ge -0.024 9.434 6.256", "Ge 2.036 -1.183 6.251", "Ge 4.039 9.421 6.260", "Ge 6.092 -1.192 6.337", "Ge 8.051 -4.723 6.189", "Ge 10.163 -1.057 6.191", "Ge 0.108 2.291 6.197", "Ge 1.988 5.820 6.184", "Ge 0.036 -0.018 7.057", "Ge 2.079 3.495 7.067", "Ge 4.049 -0.022 7.088", "Ge 6.094 3.403 7.106", "Ge 8.110 0.014 7.041", "Ge 10.153 3.587 7.038", "Ge 0.017 7.066 7.008", "Ge 2.012 10.584 7.060", "Ge 3.938 7.083 6.963", "Ge 6.072 -3.550 7.107", "Ge 8.217 7.091 7.103", "Sn 10.187 -3.508 7.064", "Ge 0.022 0.019 9.535", "Ge 2.044 3.455 9.549", "Ge 4.038 -0.013 9.565", "Ge 6.115 3.464 9.579", "Ge 8.033 -0.048 9.486", "Ge 10.163 3.688 9.486", "Ge 0.087 6.982 9.480", "Ge 2.007 10.594 9.551", "Sn 4.064 7.030 9.550", "Ge 6.108 -3.527 9.577", "Ge 8.188 7.085 9.585", "Ge 10.183 -3.514 9.677", "Ge 2.029 1.147 10.393", "Ge 4.068 4.566 10.412", "Ge 6.067 1.132 10.388", "Ge 8.116 4.732 10.383", "Sn 10.159 1.207 10.251", "Ge -0.001 11.795 10.374", "Ge 1.959 8.278 10.422", "Ge 4.061 -2.359 10.383", "Ge 6.189 8.260 10.408", "Ge 8.114 -2.338 10.362", "Ge 10.229 -5.876 10.393", "Ge 0.057 4.671 10.386", "Ge 2.053 1.167 12.874", "Ge 4.052 4.669 12.876", "Ge 6.042 1.179 12.866", "Ge 8.117 4.727 12.875", "Sn 10.170 1.212 12.987", "Ge 0.027 11.755 12.865", "Ge 2.037 8.225 12.886", "Ge 4.073 -2.351 12.869", "Ge 6.024 8.168 12.859", "Ge 8.097 -2.267 12.806", "Ge 10.296 -5.937 12.836", "Ge 0.050 4.659 12.858", "Ge 4.041 2.359 13.692", "Ge 6.070 5.856 13.687", "Ge 7.982 2.408 13.745", "Ge 10.192 5.857 13.689", "Ge 0.126 9.459 13.754", "Ge 2.040 -1.167 13.677", "Ge 4.060 9.395 13.695", "Ge 6.092 -1.150 13.700", "Sn 8.160 -4.717 13.713", "Ge 10.184 -1.298 13.624", "Ge 0.049 2.323 13.704", "Ge 2.040 5.874 13.707", "Ge 4.038 2.371 16.157", "Ge 6.108 5.873 16.173", "Ge 7.970 2.343 16.197", "Ge 10.175 5.988 16.157", "Ge 0.145 9.378 16.184", "Ge 2.018 -1.177 16.151", "Ge 4.101 9.390 16.190", "Ge 6.066 -1.192 16.176", "Ge 8.142 -4.718 16.320", "Sn 10.154 -1.212 16.221", "Ge 0.025 2.330 16.193", "Ge 2.086 5.858 16.193", "Ge 0.023 0.009 17.021", "Ge 2.024 3.522 17.019", "Ge 4.041 0.020 16.873", "Ge 6.028 3.558 17.038", "Ge 8.003 0.041 17.064", "Sn 10.169 3.519 17.015", "Ge 0.112 7.068 17.033", "Ge 2.086 10.591 16.997", "Ge 4.102 7.043 16.998", "Ge 6.116 -3.524 17.027", "Ge 8.121 7.034 17.048", "Ge 10.202 -3.659 17.118", "Ge -0.032 -0.004 19.518", "Ge 2.004 3.561 19.506", "Sn 4.073 0.120 19.474", "Ge 6.116 3.594 19.512", "Ge 8.152 0.022 19.542", "Ge 10.158 3.524 19.624", "Ge -0.004 7.032 19.502", "Ge 1.913 10.500 19.441", "Ge 4.082 7.038 19.472", "Ge 6.218 -3.595 19.485", "Ge 8.158 7.017 19.531", "Ge 10.218 -3.561 19.558"]}, "notes_on_the_results": {"doubts": ["In HSE06 the DFT code warned of gap_may_close. That is a numerical caution on a cell with little or no gap, and not a finding."]}, "run_times": ["r²SCAN relaxation of the perfect crystal, in the DFT code (2 atoms): 8 s on 8 vCPUs (AMD EPYC).", "r²SCAN relaxation and single point of the perfect alloy, in the DFT code, 3 runs (144 atoms): 453 to 710 s each on 16 vCPUs (AMD EPYC).", "r²SCAN relaxation and single point of the alloy, slipped on one plane, in the DFT code, 54 runs (144 atoms): 428 to 731 s each on 16 vCPUs (AMD EPYC).", "HSE06 single points on r²SCAN's structures, in the DFT code (144 atoms): 244 s on one H200.", "PBEsol search for the perfect crystal's volume, in the DFT code (2 atoms): 3 s on 8 vCPUs (AMD EPYC).", "PBEsol single points on r²SCAN's structures, in the DFT code, 19 runs (144 atoms): 142 to 244 s each on 16 vCPUs (AMD EPYC)."]}